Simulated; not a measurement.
{"formula": "CsLi2(SH)3", "space_group": "P2_1/m", "property": "relaxed structure and formation energy", "method": {"name": "r²SCAN", "program": "dft", "known_error": "On compounds other than oxides and halides in our tests, it missed measured formation enthalpies by 0.06 eV per atom and volumes by 1.6% on average. Its competing phases and elements may have used any of our builds. Put on one zero, their energies agreed within 0.13 meV per atom in nine of ten, but about one magnetic run in fifty ended in another state."}, "notes": ["A learned potential took the relaxation's first steps, and DFT finished it. No distortion of lower symmetry was looked for, except any that an order of spins or orbitals brings, so the crystal may be unstable against one.", "The hull is built from a list of measured and predicted phases of these elements, in the same method. Most of those were relaxed by a learned potential and then loosely by DFT, which in a few left the potential's cell as it was.", "The formation energy leaves out zero-point energy, which matters with so much hydrogen.", "A label such as H1 counts that element's sites, in the structure's order.", "The formation energy is relative to bcc Cs, bcc Li, H₂ molecules and orthorhombic S₈.", "Our list of phases has no other structure of this formula, so none was compared.", "The gap in r²SCAN is typically 20 to 30% too narrow, by our tests."], "structure": {"cell": {"a": 7.433, "b": 6.193, "c": 7.841, "beta": 102.04}, "sites": [["Cs", "2e", 0.1601, 0.25, 0.2907], ["Li", "4f", 0.3563, -0.0006, 0.8187], ["H", "2e", 0.5897, 0.25, 0.5364], ["H", "2e", 0.7808, 0.25, 0.8855], ["H", "2e", 1.0001, 0.25, 0.6659], ["S", "2e", 0.1074, 0.25, 0.8277], ["S", "2e", 0.6124, 0.25, 0.9256], ["S", "2e", 0.7031, 0.25, 0.4237]], "relaxed_in": "r²SCAN", "before_relaxation": {"source": "a guess, made by putting other elements into another crystal's structure, and relaxing or resizing it with learned potentials", "space_group": "P2_1/m", "cell": {"a": 7.405, "b": 6.32, "c": 7.71, "beta": 102.49}, "sites": [["Cs", "2e", 0.1603, 0.25, 0.3006], ["Li", "4f", 0.3603, 0.0016, 0.8149], ["H", "2e", 0.602, 0.25, 0.5594], ["H", "2e", 0.7867, 0.25, 0.894], ["H", "2e", 0.9906, 0.25, 0.6672], ["S", "2e", 0.1133, 0.25, 0.8248], ["S", "2e", 0.616, 0.25, 0.9302], ["S", "2e", 0.6942, 0.25, 0.427]]}}, "values": {"formation_energy_eV_per_atom": -0.895, "energy_above_hull_meV_per_atom": 0, "cohesive_energy_eV_per_atom": 3.08, "band_gap_eV": 4.18, "gap_is_direct": false, "least_direct_gap_eV": 4.2, "density_g_per_cm3": 2.31, "volume_Å3_per_atom": 19.61, "magnetic_order": "none", "dimensions_of_bonding": 3, "is_polar": false, "nearest_neighbours_Å": {"H–S": 1.34, "Li–S": 2.42, "Cs–S": 3.57}, "neighbours": {"Cs": "10 S at 3.57 to 4.31 Å [1 more S at 4.46 Å]", "Li": "4 S at 2.42 to 2.50 Å [LiS₄, with angles of 97 to 132°]", "H1": "1 S at 1.34 Å, facing 1 S at 3.02 Å (S–H···S 139°, beyond van der Waals contact)", "H2 and H3": "1 S at 1.35 Å, facing 1 S at 2.56 to 2.59 Å (S–H···S 159 to 177°)", "S1": "1 H at 1.35 Å, 2 Li at 2.43 Å (Li–S–Li 80°) and 4 Cs (1 at 3.57, 2 at 3.69 and 1 at 4.31 Å)", "S2": "1 H at 1.35 Å, 4 Li (2 at 2.46 and 2 at 2.50 Å) and 2 Cs at 4.06 Å", "S3": "1 H at 1.34 Å, 2 Li at 2.42 Å (Li–S–Li 79°) and 4 Cs (1 at 3.76, 2 at 3.83 and 1 at 3.95 Å)"}, "shortest_distances_of_other_pairs_Å": {"Li–Li": 3.09}, "lowest_mixture_of_other_formulas": [{"formula": "LiSH", "space_group": "P4_2/mbc", "share_of_atoms": 0.667, "formation_energy_eV_per_atom": -0.87, "structure_is_from": "the Materials Project"}, {"formula": "CsSH", "space_group": "I4/m", "share_of_atoms": 0.333, "formation_energy_eV_per_atom": -0.938, "structure_is_from": "the Materials Project"}], "energy_above_that_mixture_meV_per_atom": -2}, "notes_on_the_results": {"notes": ["Through its 4 S, Li shares edges with 3 Li, and corners with 2 Li (Li–S–Li 127°). That count leaves out Cs.", "No moments survive from a start with parallel spins.", "The band gap is indirect, from Γ to a point near k = (0.24, 0, −0.13). At their nearest, the two edges' k-points lie 0.22 Å⁻¹ apart. The least direct gap lies at a point near k = (0.22, 0, −0.14). Here k is in the reciprocal axes of the conventional cell."]}, "run_times": {"relaxation_and_ground_state": ["The learned potential PET-MAD, first guess at the structure, which DFT may not use (18 atoms): 15 s on 4 vCPUs (Intel Xeon).", "r²SCAN single point (18 atoms, 24 k-points, spin-polarised): 13 s on 4 vCPUs (AMD EPYC).", "r²SCAN single point (18 atoms, 120 k-points): 7 s on 16 vCPUs (AMD EPYC).", "r²SCAN relaxation (18 atoms, 24 k-points, 6 steps): 7 s on 16 vCPUs (AMD EPYC).", "r²SCAN single point with band energies (18 atoms, 24 k-points, bands at 92 k-points): 8 s on 16 vCPUs (AMD EPYC).", "r²SCAN single point with band energies, 2 runs (18 atoms, 24 k-points): 12 s (bands at 22 k-points) and 32 s (bands at 27 k-points) on 4 vCPUs (Intel Xeon).", "Together these used 11 vCPU-minutes."]}}